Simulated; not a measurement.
{"step": "Ti(CH3)2Cp2* → Ti(CH2)(CH3)Cp2* + H*", "abbreviations": {"Cp": "cyclopentadienyl, C5H5"}, "face": "C49-TiSi₂(021)", "about": "Part of a network of reactions for the thermal atomic layer deposition of TiSi2 on itself. The slab was cut from the crystal at rev-vdW-DF2's lattice (a = 3.537, b = 13.585, c = 3.572 Å), and is 8.6 Å thick, with its lowest 56% of atoms held and Si outermost. In rev-vdW-DF2 it had the lowest surface energy, by only 0.1%, of 34 endings of 9 low-index faces that aren't polar, each in its smallest cell, at chemical potentials midway between those of the film's equilibria with its two neighbouring solids. In rev-vdW-DF2's tests of this slab with Cl, CO and an adatom, a finer k-mesh than the energies' moved an energy of adsorption by up to 0.010 eV (0.7%), a wider cell (where the site was the same) by 0.01 eV (0.8%), and more held layers by 0.04 eV (3.3%), where the percentages are of those energies' mean size. By rev-vdW-DF2's static energies this ending would take up more Si even at the film's Si-poor limit, so a lone fragment here binds to a face that would probably be partly covered. The solid TiSi2 of a cycle's reactions is the usual form, against which this one's static energy is -0.015 eV an atom in rev-vdW-DF2. The film is taken to be this form of the crystal, though it may grow in another, or be amorphous.", "method": "Plane-wave PAW DFT in our DFT code. rev-vdW-DF2 made the structures and vibrations, from starts that learned potentials proposed, and r²SCAN+rVV10, optB88-vdW and RPBE are single points on those structures. optB88-vdW is close kin to rev-vdW-DF2, so their agreement shows little, and RPBE has no dispersion, so it binds large fragments too weakly. A star marks what is adsorbed. Each fragment is alone in its cell on a clean face, where a film that grows is crowded and rough. Energies are electronic, with no zero-point energy unless they say so. The slab is Ti42Si84, with its lowest 70 atoms held, in a cell of 1.90 nm² by 27.5 Å, with a dipole correction. Its k-mesh is 2×2 shifted for structures and 2×2 shifted for energies, which are extrapolated from a Gaussian smearing of 0.2 eV. Each energy had a search for lower electronic states. rev-vdW-DF2's also tested for a magnet, and the other methods have spin only where it found one. Wavenumbers are with the slab held still, so by the reduced mass the stretch of a bond to one of its atoms is too low, by up to about half where that atom is much the lighter. Reactants and products are each at their lowest found, and apart, from runs that aren't among those timed here. For a metal complex that any cycle doses, a whole silane, H2, O2, O3 and N2O, that is only among the forms in which it lands from the gas. Free molecules and solids were relaxed in rev-vdW-DF2 too, in cells and meshes of their own, and each method has one cutoff for them and the slab. Atoms count as bonded within 1.22 times the sum of their covalent radii plus 0.1 Å, and hollows of different stacking aren't told apart.", "search": "The learned potential PET-MAD began 36 scans and 80 guesses with the bonds half made, and refined the lowest. Another learned potential climbed from 32 copies of the lowest tops. DFT tried 3 of the lowest paths, and a lower one may exist. Moves between sites and conformers are taken to be faster than the step. One calculator jumped between all these structures, which is the likely cause of any warning on its trajectory's energy.", "known_errors": ["Against 15 barriers of small molecules on Ru, Rh, Ir and NiAl, derived from measurements (three are those of functionals that match molecular beams, one of them RPBE), the mean absolute error was 0.41 eV (46% of the mean size) in rev-vdW-DF2, 0.50 (55%) in r²SCAN+rVV10, 0.35 (39%) in optB88-vdW and 0.16 (18%) in RPBE. On average rev-vdW-DF2 put the 7 from the gas 0.56 eV (77%) too low, the 5 splittings on the surface 0.29 eV (31%) too low and the 3 recombinations 0.28 eV (22%) too high. In rev-vdW-DF2, 29 differences between them of over 0.2 eV (0.87 on average) were 58% off, and 86% had the right sign. So rev-vdW-DF2 missed our pass mark (0.2 eV and 25%, with differences under 50% off and 85% right in sign). RPBE met it. Trends between faces are barely tested. No measured case had a halogen, a precursor or a large ligand, or was on Mo or a silicide.", "In all 26 whole reactions that were checked against tabulated enthalpies (of metal halides, carbonyls and RuO₄), all four methods put the way from the gaseous precursor to the film too far uphill, by a mean 1.6 to 1.9 eV a molecule (47% to 57% of the mean size). Their spread doesn't show this error, and how it's shared among the steps is unknown.", "A random 162 steps were searched again on PET-MAD alone, about three times as hard and from another seed. In rev-vdW-DF2 its top was over 0.1 eV lower (about 14% of a typical barrier) in 24, and that much higher in 11. Only 10 of the lower ones were converged saddles that lead to the products, and those were at most 0.5 eV lower.", "As a test of the program alone, VASP made r²SCAN+rVV10 single points on the same structures for 1099 steps of smaller fragments without spin. Its barriers differed from our DFT code's by a mean 0.004 eV (0.6% of their mean size), and by at most 0.03."], "outcome": "The top is a saddle that was converged on DFT's forces, with a negative curvature along its mode. DFT relaxations from its two sides gave the structures before and after it. Those could stop at 0.05 eV/Å, so either may be a shelf and no true minimum.", "top_above_the_reactants_eV": {"rev-vdW-DF2": 1.24, "r²SCAN+rVV10": 1.32, "optB88-vdW": 1.29, "RPBE": 1.49, "range": "0.25 eV, 19% of their mean size (0.08 eV without RPBE)"}, "top_above_the_free_molecule_eV": {"rev-vdW-DF2": -0.02, "r²SCAN+rVV10": -0.09, "optB88-vdW": -0.01, "RPBE": 1.49, "range": "1.58 eV, 393% of their mean size (0.08 eV without RPBE)", "signs": "differ, but only by RPBE's"}, "reaction_energy_eV": {"rev-vdW-DF2": -0.45, "r²SCAN+rVV10": -0.49, "optB88-vdW": -0.46, "RPBE": -0.16, "range": "0.33 eV, 85% of their mean size (0.04 eV without RPBE)", "signs": "agree"}, "rates": {"about": "By transition-state theory, at kT/h over the highest in free energy of the top and the two sides, with no tunnelling, diffusion or count of equivalent paths. Where two fragments meet, a constant is per site, and is to be multiplied by both coverages. The adsorbate's atoms vibrate harmonically on a rigid slab, with imaginary modes and those under 50 cm⁻¹ raised to that, which understates the entropy of what is loosely bound.", "°C": [200, 300, 400], "forward": {"rev-vdW-DF2_zero_point_change_to_the_top_eV": -0.2, "rev-vdW-DF2_prefactor_over_the_top_at_300_°C_per_s": "3.4e+12", "log10_rate_constant_per_s": {"rev-vdW-DF2": [1.4, 3.4, 4.8], "r²SCAN+rVV10": [0.5, 2.6, 4.2], "optB88-vdW": [0.8, 2.9, 4.4], "RPBE": [-1.3, 1.1, 2.9], "range": [2.7, 2.3, 1.9], "range_without_RPBE": [0.9, 0.8, 0.6]}}, "backward": {"rev-vdW-DF2_zero_point_change_to_the_top_eV": -0.07, "rev-vdW-DF2_prefactor_over_the_top_at_300_°C_per_s": "6.1e+12", "log10_rate_constant_per_s": {"rev-vdW-DF2": [-4.5, -1.5, 0.7], "r²SCAN+rVV10": [-5.8, -2.6, -0.2], "optB88-vdW": [-5.1, -2.0, 0.2], "RPBE": [-4.1, -1.1, 1.0], "range": [1.7, 1.5, 1.2], "range_without_RPBE": [1.3, 1.1, 0.9]}}, "from_the_gas": {"about": "Of an ideal gas that is trapped at every collision, and then either leaves or takes this step, on 15 sites a nm².", "collisions_per_site_and_s_at_10_Pa": [5600.0, 5100.0, 4700.0], "log10_chance_per_collision": {"rev-vdW-DF2": [-4.1, -4.3, -4.4], "r²SCAN+rVV10": [-3.4, -3.7, -3.9], "optB88-vdW": [-4.2, -4.4, -4.4], "RPBE": [-20.2, -17.6, -15.7], "range": [16.8, 13.9, 11.8], "range_without_RPBE": [0.8, 0.7, 0.5]}}}, "in_rev-vdW-DF2": {"apart": {"Ti(CH3)2Cp2*": "C to 1 Si and 1 Ti; H to 1 Ti", "Ti(CH2)(CH3)Cp2*": "C to 1 Si and 1 Ti", "H*": "H to 1 Si"}, "along_the_path": {"before": {"eV_against_the_top_on_the_structures_mesh": -1.24, "parting_C2–H5_Å": 1.11, "bonded": "C to 1 Si"}, "top": {"eV_against_the_top_on_the_structures_mesh": 0.0, "parting_C2–H5_Å": 1.62, "bonded": "C to 1 Si; H to 1 Si"}, "after": {"eV_against_the_top_on_the_structures_mesh": -1.54, "parting_C2–H5_Å": 3.61, "bonded": "C to 1 Si and 1 Ti; H to 1 Si"}}, "at_the_top": {"bonds_to_the_slab_Å": {"C2–Si(s)": [1.91], "H5–Si(s)": [1.81]}, "own_bonds_Å": {"Ti1–C2": 2.31, "Ti1–H3": 2.08, "Ti1–C6": 2.18, "Ti1–C10": 2.38, "Ti1–C12": 2.39, "C10–C12": 1.42, "Ti1–C14": 2.38, "C12–C14": 1.41, "Ti1–C16": 2.39, "C14–C16": 1.42, "Ti1–C18": 2.4, "C10–C18": 1.42, "C16–C18": 1.41, "Ti1–C20": 2.43, "Ti1–C22": 2.43, "C20–C22": 1.41, "Ti1–C24": 2.38, "C22–C24": 1.41, "Ti1–C26": 2.38, "C24–C26": 1.43, "Ti1–C28": 2.4, "C20–C28": 1.42, "C26–C28": 1.41}, "bader_charge_e": -0.55, "bader_charges_e": {"Ti1": 1.68, "C2": -1.01, "C6": -0.36, "C10": -0.14, "C12": -0.1, "C14": -0.13, "C16": -0.14, "C18": -0.12, "C20": -0.13, "C22": -0.13, "C24": -0.14, "C26": -0.14, "C28": -0.1}, "work_function_eV": {"clean": 4.95, "with_it": 3.9}, "largest_move_of_a_slab_atom_Å": 0.24, "wavenumbers_cm-1": "1293i 33 37 45 62 70 77 103 135 200 208 234 249 254 281 298 302 312 323 350 407 456 458 562 574 591 595 599 599 700 769 807 810 812 819 824 829 830 831 833 838 901 905 913 916 923 981 1003 1010 1017 1018 1026 1052 1056 1059 1061 1123 1133 1134 1244 1250 1253 1365 1367 1369 1374 1391 1398 1428 1433 1435 1437 2576 2672 2909 2995 3000 3102 3105 3111 3117 3137 3143 3152 3158 3165 3166", "structure_Å": "Ti1 0.00 0.00 3.36; C2 0.33 -0.27 1.09; H3 1.21 -0.55 1.76; H4 -0.31 -1.19 0.99; H5 -0.80 0.87 0.85; C6 -2.11 0.48 3.15; H7 -2.62 -0.39 2.69; H8 -2.23 1.34 2.48; H9 -2.62 0.71 4.10; C10 0.37 1.70 4.98; H11 -0.10 1.64 5.96; C12 -0.17 2.34 3.84; H13 -1.12 2.85 3.78; C14 0.76 2.18 2.78; H15 0.63 2.55 1.76; C16 1.88 1.47 3.27; H17 2.76 1.18 2.69; C18 1.65 1.18 4.64; H19 2.33 0.65 5.30; C20 -0.81 -2.29 3.42; H21 -1.51 -2.63 2.67; C22 0.60 -2.36 3.33; H23 1.17 -2.77 2.49; C24 1.15 -1.76 4.49; H25 2.21 -1.67 4.71; C26 0.07 -1.35 5.32; H27 0.16 -0.87 6.29; C28 -1.14 -1.67 4.66; H29 -2.14 -1.48 5.03; Si(s) 1.25 0.39 -0.45; Si(s) -1.58 2.05 -0.28"}}, "notes": ["Ti(CH3)2Cp2* is taken as it lands from the gas, with no full bond from its Ti to the slab. A form with one may be much lower, and may be the one in which it lands on another face.", "Whatever has over nine atoms other than H is in a wider cell than the rest. Each energy is taken against its own cell's clean slab."], "run_times": ["a search for a fragment's poses with the learned potential PET-MAD (155 atoms): 1,747 s on 16 vCPUs (AMD EPYC).", "a search for a step's saddles with the learned potential PET-MAD (155 atoms): 5,629 s on 16 vCPUs (Intel Xeon).", "rev-vdW-DF2 search for a saddle and its ends in our DFT code, with the learned potential PET-MAD choosing the steps, 2 runs (155 atoms): 1,519 to 7,289 s each on 16 vCPUs (AMD EPYC).", "rev-vdW-DF2 relaxation of a slab in our DFT code (126 atoms): 64 s on 16 vCPUs (AMD EPYC).", "rev-vdW-DF2 single point on a slab in our DFT code, with a search for lower electronic states, 3 runs (126 to 155 atoms): 142 to 276 s each on 16 vCPUs (AMD EPYC, Intel Xeon).", "r²SCAN+rVV10 single point on a slab in our DFT code, with a search for lower electronic states, 2 runs (126 to 155 atoms): 318 to 362 s each on 16 vCPUs (Intel Xeon).", "optB88-vdW single point on a slab in our DFT code, with a search for lower electronic states, 2 runs (126 to 155 atoms): 96 to 140 s each on 16 vCPUs (AMD EPYC, Intel Xeon).", "RPBE single point on a slab in our DFT code, with a search for lower electronic states, 2 runs (126 to 155 atoms): 38 to 41 s each on 16 vCPUs (AMD EPYC).", "searches for saddles and their ends with a learned potential, and not DFT (155 atoms): 24 s on one shared H100.", "rev-vdW-DF2 force constants of an adsorbate by finite differences in our DFT code, 5 runs (155 atoms): 1,309 to 2,749 s each on 16 vCPUs (AMD EPYC)."]}